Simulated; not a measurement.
{"material": "amorphous Si₀.₈In₀.₂O₁.₉ on GaN", "family": "amorphous insulators on GaN and silicon carbide", "design": {"channel": "GaN", "host": "Si", "guest": "In", "share": 0.2, "nitrogen": 0}, "what": "band alignment of amorphous Si₀.₈In₀.₂O₁.₉ on GaN(0001)", "method": "The line-up is the mean of 10 stacks in r²SCAN, and the insulator's edges are the median of 6 vibrating cells in dielectric-dependent PBE0. All were quenched with the learned potential PET-MAD. The channel's edges are HSE06's, with spin–orbit coupling. The code is our DFT code, but for the channel's lattice and spin–orbit shift and the permittivity, which are VASP's. The interfaces are abrupt, with no interlayer. A stack has a gap if r²SCAN gives it over 0.3 eV at its one k-point. The others are averaged in, and the barriers are unsound if they are the majority. The optical permittivity is from r²SCAN in VASP.", "check_against_measurements": {"summary": "Barriers for holes were compared with 18 photoemission values from three groups, mostly of simple oxides on GaN. A change of insulator within one group's values was 0.63 eV off, against 1.03 eV for predicting no change, but among the metal oxides alone it was hardly better than predicting no change. Barriers for electrons failed the same check (1.6 eV off, no better than no change), and oxynitrides, the interface's own dipole and the other properties are unchecked.", "properties": {"barrier for holes": {"bar": "missed, with an error in a change of 0.63 eV, where 0.5 was allowed and predicting no change gives 1.03", "least_change_taken_as_resolved": "0.65 eV"}}, "failed": {"barrier for electrons": "an error in a change of 1.63 eV, against a bar of 0.50 and 1.60 for predicting no change"}}, "known_limit": "Against 12 measured cases on GaN and SiC, ten of this method's conduction edges were within about 0.8 eV, as often high as low. MgO's was about 3 eV too low, and that of an oxide of Al and Ti 1.5 eV too high. So a change in the barrier for electrons between insulators was no better than predicting none.", "caveats": ["By our own rule, a cell is partly crystallised if its cations' strongest Bragg peak is over half a perfect crystal's. Glassy ones have 0.15 to 0.4 of it, and some lie between.", "The hybrid's gaps of these glasses can miss those of real films by about 2 eV either way. Silica's is 9.9 eV against a measured 8.9 (Afanas'ev and Stesmans, 2000), and MgO's barriers on GaN are 2.3 eV for holes and 0.1 for electrons, against a measured 1.2 and 2.8 (Supardan and colleagues, 2019)."], "against_photoemission": "This very pair wasn't compared. In the check's SiO₂ on GaN, the barrier for holes is within 0.1 eV of the median of 2 series of measurements (whose values span 1.2 eV). This design may miss by another amount.", "percent_of_stacks_with_a_gap": 100.0, "channel_gap_ev": 3.154, "values": {"electron_barrier_ev": 1.674, "hole_barrier_ev": 2.263, "insulator_gap_ev": 7.092, "density_g_cm3": 2.867, "optical_permittivity": 2.352}, "standard_errors_of_sampling": {"electron_barrier_ev": 0.176, "hole_barrier_ev": 0.196, "insulator_gap_ev": 0.119, "density_g_cm3": 0.043, "optical_permittivity": 0.02}, "partly_crystallised_but_counted_with_the_rest": {"stacks": "0 of 10", "cells_of_the_glass": "0 of 6"}, "definitions": "The barrier for holes is the channel's valence edge less the insulator's, and that for electrons is the insulator's conduction edge less the channel's. By our own rule, the glass's valence edge passes over one filled level for every 20 anions, which in oxides usually puts it 0.2 to 0.7 eV under the highest, and with nitrogen can put it further. Its conduction edge passes over up to as many empty levels that are spread over fewer than ten atoms.", "run_times": ["r²SCAN and HSE06 on the channel's crystal in our DFT code (4 atoms): 11 s on 16 vCPUs (Intel Xeon).", "melt, quench and vibrations of the glass with PET-MAD, 6 runs (116 atoms): 4,463 to 4,695 s each on 4 vCPUs (AMD EPYC).", "r²SCAN relaxation of the glass in our DFT code, 6 runs (116 atoms): 132 to 743 s each on 16 vCPUs (AMD EPYC, Intel Xeon).", "levels of the glass in our DFT code, once with HSE06 and twice with dielectric-dependent PBE0, 6 runs (116 atoms): 223 to 407 s each on 16 vCPUs (AMD EPYC).", "melt and quench of the insulator on the channel with PET-MAD, 10 runs (293 atoms): 1,203 to 4,029 s each on 16 vCPUs (AMD EPYC).", "r²SCAN relaxation of the stack in our DFT code, 10 runs (383 atoms): 276 to 1,122 s each on 16 vCPUs (AMD EPYC, Intel Xeon)."]}